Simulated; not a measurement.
{"formula": "CePd2In", "space_group": "P6_3/mmc", "property": "magnetic ordering temperature, exchange couplings and magnons", "method": {"name": "r²SCAN linear response, with a classical Monte Carlo", "program": "The DFT code and UppASD 6.0.2"}, "notes": ["The spins are turned slightly, with all the electrons free to relax, and the energy is mapped on E = −Σ J e·e over pairs of unit vectors, so a positive J favours parallel spins.", "The response is on a k-mesh of 288 points, with 172 empty bands and a smearing of 0.1 eV.", "The Curie–Weiss temperature is much rougher than an ordering temperature, and can have the wrong sign where couplings compete.", "The remaining notes are on the crystal's structure and ground state.", "r²SCAN leaves the 4f electron of trivalent Ce at the Fermi level, which can make an insulator a metal. A partly filled 4f shell has several states in r²SCAN, and a calculation can end in one that is up to 0.1 eV per atom above the lowest.", "r²SCAN can give a metal moments that are too large, or that the real one lacks, and can choose the wrong order."], "caution": "Some of these results are doubtful; see the notes after them.", "values": {"neel_temperature_K": null}, "structure": {"cell": {"a": 4.641, "c": 9.219}, "sites": [["Ce", "2c", "1/3", "2/3", 0.25], ["Pd", "4f", "1/3", "2/3", 0.5804], ["In", "2a", 0, 0, 0]], "relaxed_in": "r²SCAN", "starting_structure": "a measured one from the Crystallography Open Database"}, "measured": ["The measured magnetic order is antiferromagnetic, at low temperature (quoted by Chiao et al., Journal of Magnetism and Magnetic Materials, 2004).", "The measured Néel temperature is 1.23 K, from heat capacity, resistivity and susceptibility (Bianchi et al., Zeitschrift für Physik B Condensed Matter, 1995).", "A real order can be non-collinear, or repeat over a longer distance than any of the few arrangements that are calculated."], "ground_state": {"method": "r²SCAN", "program": "dft", "energy_above_hull_meV_per_atom": 3, "magnetic_order": "antiferromagnetic", "kind_of_order_is_decided_in_this_method": false}, "notes_on_the_results": {"notes": ["Because of the f moments of Ce, none of the figures below is given as a value.", "In this calculation it is a metal. Its spins are Ce 1.06 μB, with what they induce around them. Spin–orbit coupling is left out, and the functional describes the f moments of Ce badly, so what follows may be far from the truth.", "The chief couplings in meV, each with the first atom's number of such neighbours and how their spins lie: Ce–Ce −0.14 (6 at 4.64 Å, 67% opposed), +0.44 (3 at 5.33 Å, 67% opposed), −0.10 (3 at 5.33 Å, 33% opposed), +0.12 (3 at 7.07 Å, opposed), +0.06 (3 at 7.07 Å, parallel), −0.03 to +0.01 (12 at 8.46 Å, half opposed), −0.10 (2 at 9.22 Å, opposed), −0.02 (12 at 10.70 Å, half opposed).", "All of one atom's couplings add up to: Ce −0.40 meV. In such a sum each counts as positive where it favours this order. The model fades them out between 7 and 14 Å, and each sum is of the faded ones, though the chief couplings are given whole. Pairs that the crystal's symmetry relates have different couplings in this order, which no Heisenberg model on a rigid lattice would give. One cause may be that the order strains the cell, so that the pairs' lengths differ from those listed by up to 0.02 Å. The couplings are therefore averaged, and then add up to: Ce +0.37 meV. In the model, parallel spins lie 0.02 meV per spin below this order, with the structure held.", "Cooled in UppASD, the model ends in a spiral or canted state, 0.10 meV per spin below this order. That gain is 34.7% of the cooled state's energy. In that state the Ce–Ce pairs at 4.64 Å that are parallel in this order have a mean cosine of −0.50, and the Ce–Ce pairs at 7.07 Å that are parallel in this order have a mean cosine of 0.00. That is for the averaged couplings. With those that were calculated, a small turn lowers this order's energy markedly, so a canted state or another order may lie lower.", "In a classical Monte Carlo (UppASD) the cooled state orders at 0.88 K, against 2.2 K in mean field. That state isn't the collinear order that was calculated. Couplings from small turns may not hold so far from the calculated order, so they suggest only that turning some spins would lower it. Moments this small change their size as they turn, which the model leaves out, so the temperatures may be wrong by a factor of two or more. The Curie–Weiss temperature is +1.5 K.", "The remaining notes are on the crystal's structure and ground state.", "Learned potentials relaxed some other structures of this formula and put them higher, and DFT didn't calculate them, so one may still be lower.", "The magnetic order is undecided, since the lowest states are too close to rank with confidence."]}, "run_times": {"this_property": ["r²SCAN single point (16 atoms, 48 k-points, spin-polarised, light settings): 95 s on 4 vCPUs (AMD EPYC).", "r²SCAN single point with exchange couplings (16 atoms, 288 k-points, spin-polarised): 48 min on 32 vCPUs (AMD EPYC).", "UppASD, classical Heisenberg Monte Carlo temperature scan with the model's ground state (4 spins and 256 couplings per cell, supercells of some thousands of spins): 46 s on 16 vCPUs (AMD EPYC).", "Together these used 26 vCPU-hours."]}}